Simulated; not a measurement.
{"formula": "HfZr6Zn2", "space_group": "P-1", "property": "optical response and colour of a metal", "method": {"name": "r²SCAN", "program": "dft", "known_error": "In our tests on 21 metals, its reflectance near 633 nm missed the measured one by 4 percentage points in the median, but by 19 to 28 in copper, TiN and AuAl₂, and in an earlier test by 38 in VN."}, "notes": ["The spectrum is that of independent particles, without local fields or spin–orbit coupling. The free electrons' damping isn't calculated, but taken as 0.1 eV. The transitions between bands are smeared by 0.1 eV, and their lifetimes, which would smooth peaks and dips, are left out.", "A reflectance is a flat surface's at normal incidence, and the colour is that of its mirror reflection in daylight. They and ε are means over polarisations. The film is free-standing and has that mean ε, and the sunlight is AM1.5G. The sphere is far smaller than the wavelength, and a value for a range is a mean over photon energy.", "The lowest plasmon is taken as the first energy at which ε₁ rises through zero with an ε₂ under 2, or under 5 if that zero is sharp. The strongest peak of energy loss can lie far higher. Over 8 eV ε₁ often grazes zero, so the plasmon can be many eV wide, and another zero could have counted. Its energy hasn't been tested against measurement."], "caution": "The crystal's structure or ground state is in some doubt; see the notes after the results.", "structure": {"cell": {"a": 5.174, "b": 5.438, "c": 7.129, "alpha": 74.21, "beta": 77.05, "gamma": 84.66}, "sites": [["Hf", "1a", 0, 0, 0], ["Zr", "2i", 0.1268, 0.5564, 0.7629], ["Zr", "2i", 0.2345, 0.1352, 0.55], ["Zr", "2i", 0.4423, 0.2152, 0.1046], ["Zn", "2i", 0.3159, 0.6824, 0.3221]], "relaxed_in": "r²SCAN", "starting_structure": "a calculated one from the Alexandria database"}, "values": {"unscreened_plasma_energy_of_free_electrons_eV": 2.5, "least_unscreened_plasma_energy_over_polarisations_eV": 2.29, "polarisation_of_plasmon_and_onset": "in the direction in which the crystal conducts best", "lowest_plasmon_eV": 16.2, "interband_onset_eV": null, "reflectance_percent": {"450 nm": 57, "550 nm": 57, "633 nm": 61, "650 nm": 61}, "permittivity_at_633_nm": {"ε1": -5.7, "ε2": 22}, "interband_ε2": {"0.5 eV": 121, "0.75 eV": 75, "1 eV": 53, "1.25 eV": 38, "1.5 eV": 31, "2 eV": 22, "3 eV": 15, "5 eV": 7.0}, "plasmonic_quality_−ε1/ε2_at_633_nm": 0.26, "colour_CIELAB": {"L*": 81, "a*": 2, "b*": 1, "C*": 2}, "sunlight_absorbed_by_an_opaque_piece_percent": 36, "daylight_through_a_10_nm_film_percent": 21, "width_of_hyperbolic_range_eV": 0.0, "absorption_of_a_small_sphere_in_water_um2_per_um3": {"400 to 700 nm": 14, "700 to 1350 nm": 4.1}, "mean_interband_ε2_from_800_to_2500_nm": 58}, "ground_state": {"method": "r²SCAN", "program": "dft", "energy_above_hull_meV_per_atom": 113, "magnetic_order": "none"}, "notes_on_the_results": {"notes": ["The free electrons' plasma energy is 2.50 eV (2.7 at 46° from c, 2.5 at 29° from b and 2.3 at 38° from a). The plasmon is given for light polarised in the direction in which the crystal conducts best. With the transitions between bands, the lowest plasmon lies at 16.20 eV, where that polarisation's ε₁ rises through zero and ε₂, with the free electrons' part, is 0.50.", "For light polarised in the direction in which the crystal conducts best, the ε₂ of the transitions between bands is already over 1 at 0.3 eV, the lowest energy that is looked at, so no onset is given. A clear window, in which it stays under 1 just above the plasmon, is looked for only where the plasmon lies under 5 eV.", "At 633 nm, depending on the polarisation, the reflectance runs from 58 to 62%, a contrast of 4 points.", "The absorption of a small sphere of it in water has no strong, clear peak between 0.5 and 5 eV, but rises to 75 μm² per μm³ by 5 eV. The sphere's plasmon needs ε₁ near −3.5 and a small ε₂.", "From 0.3 eV, the lowest energy that is looked at, to 0.56 eV, ε₁ is negative for one polarisation and positive for another. But to count as hyperbolic it has to be larger in size than ε₂ in both, and no such range is 0.05 eV wide. Within that stretch it comes nearest at 0.30 eV, where ε is −54 + 262i at 42° from c and 15 + 199i at 49° from a.", "The remaining notes are on the crystal's structure and ground state.", "Started from a learned potential's guess instead, DFT relaxes the crystal into another form, with space group C2/m and 21.17 Å³ per atom, which is 7 meV per atom lower, and which the energy above the hull doesn't count."]}, "run_times": {"this_property": ["r²SCAN single point with independent-particle optics (9 atoms, 336 k-points, 84-point k-mesh for the optics, 151 bands, k·p interpolation between the k-points): 47 s on 16 vCPUs (AMD EPYC)."]}}